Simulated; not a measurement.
{"formula": "CsRbRuF6", "space_group": "P312", "property": "magnetic ground state among collinear orders", "method": {"name": "r²SCAN", "program": "dft", "known_error": "On insulators without a U in our tests, it told rightly whether a magnet has a net moment or is an antiferromagnet in 124 of 135, missed measured ordered moments by 0.4 μB on average, and gave an order to 9 of 22 that really have none. Its competing phases and elements may have used any of our builds. Put on one zero, their energies agreed within 0.13 meV per atom in nine of ten, but about one magnetic run in fifty ended in another state."}, "notes": ["The moments are spins alone, and a site's is that within a sphere whose radius is about 0.4 of its atom's shortest bond. That holds only a third to three quarters of a 4d or 5d ion's spin."], "caution": "Some of these results are doubtful; see the notes after them.", "values": {"magnetic_order": "ferromagnetic", "kind_of_order_is_decided_in_this_method": false, "net_moment_μB_per_formula_unit": 2.0, "magnetisation_T": 0.11, "site_moments_μB": {"Ru": 1.19, "F": [0.07, 0.04]}, "list_of_orders_from_another_structure_or_filling": [{"order": "spins opposed in all of the Ru–Ru pairs at 5.67 Å and all at 6.48 Å", "energy_meV_per_magnetic_atom": -0.1}, {"order": "spins opposed in all of the Ru–Ru pairs at 5.67 Å and none at 6.48 Å", "energy_meV_per_magnetic_atom": -0.1}, {"order": "spins opposed in none of the Ru–Ru pairs at 5.67 Å and half at 6.48 Å", "energy_meV_per_magnetic_atom": 0.0}, {"order": "parallel spins", "energy_meV_per_magnetic_atom": 0}]}, "structure": {"cell": {"a": 6.493, "c": 5.67}, "sites": [["Cs", "1a", 0, 0, 0], ["Rb", "1d", "1/3", "2/3", 0.5], ["Ru", "1f", "2/3", "1/3", 0.5], ["F", "6l", 0.4228, 0.0911, 0.6963]], "relaxed_in": "r²SCAN", "starting_structure": "a calculated one from the Alexandria database"}, "ground_state": {"method": "r²SCAN", "program": "dft", "energy_above_hull_meV_per_atom": 67}, "notes_on_the_results": {"notes": ["By their coarse meshes of k-points, the list's energies can be several meV off.", "The runs in the list of orders had another structure, spin state or filling of the orbitals than the ground state, so their energies don't measure the coupling of its spins.", "The lowest orders that were compared lie within 1 meV per magnetic atom of each other, so in this method the crystal would order only below about 10 K, if at all, unless other pairs of spins couple more strongly.", "The magnetic order is undecided, since the lowest states are too close to rank with confidence. One of them has opposed spins and no net moment, and the values are for another.", "No state is clearly lower than this one, of those found from 13 collinear starts. The list's distances and energies, per Ru, are from rougher runs with fewer k-points, on one structure close to the final one. With the two compared states relaxed and with the full k-points, the best other state lies 0.1 meV per Ru lower. That is so slight that parallel spins are shown by convention. The list leaves out further states, from 0.0 up.", "Parallel spins gain 171 meV per Ru on leaving the crystal's symmetry, under which the electrons share a degenerate level's orbitals equally. That comes from filling some of those orbitals rather than others, together with the distortion, and mostly from the filling if the atoms hardly move.", "A distortion to a lower symmetry strains the crystal by up to 0.6% and shifts atoms by up to 0.04 Å, which is averaged out in the structure that is given. Before that averaging, Ru has 6 F (4 at 1.92 and 2 at 1.95 Å).", "Without a U, the gap in r²SCAN of a compound with moments on an open d shell can be several times too narrow.", "The ground state leaves out spin–orbit coupling, which is strong on Ru, and can change or remove the moments, and with them the order and any gap."]}}